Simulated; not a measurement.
{"formula": "Ca2Mg3Au2", "space_group": "C2/m", "property": "plasma frequency and Fermi velocity", "method": {"name": "r²SCAN", "program": "The DFT code and BoltzTraP2 26.3.1", "known_error": "In our tests on 28 metals, its plasma frequencies missed the measured ones by 13% in the median and were mostly too high, most of all in the magnets Fe and FeSn, at 1.7 and 2.6 times the measured."}, "notes": ["BoltzTraP2 interpolated the bands from 2480 irreducible k-points. The sums over the Fermi surface are at 300 K, without spin–orbit coupling. The plasma frequency is Drude's, unscreened. All electrons are taken to have one mean free path λ, which isn't calculated. Correlations that make electrons heavier are left out."], "values": {"plasma_frequency_eV": 4.59, "rms_fermi_velocity_1e5_m_per_s": 6.68, "resistivity_times_mean_free_path_1e-16_ohm_m2": 17.0, "lowest_plasma_frequency_eV": 3.6, "highest_plasma_frequency_eV": 5.55, "resistivity_times_mean_free_path_along_best_axis_1e-16_ohm_m2": 12.6, "resistivity_times_mean_free_path_along_worst_axis_1e-16_ohm_m2": 24.6}, "structure": {"cell": {"a": 10.799, "b": 4.368, "c": 7.709, "beta": 113.72}, "sites": [["Ca", "4i", 0.3576, 0, 0.2109], ["Mg", "2a", 0, 0, 0], ["Mg", "4i", 0.1371, 0, 0.4385], ["Au", "4i", 0.3525, 0, 0.7901]], "relaxed_in": "r²SCAN", "starting_structure": "a calculated one from the Alexandria database"}, "ground_state": {"method": "r²SCAN", "program": "dft", "energy_above_hull_meV_per_atom": 15, "magnetic_order": "none"}, "notes_on_the_results": {"notes": ["The plasma frequency is 5.55 eV along b, 4.41 at 21° from [101] and 3.60 along [10−1], with a root mean square of 4.59. On their own k-mesh, these sums have 0.43 states per eV and atom at the Fermi level.", "The resistivity times λ is 12.6 × 10⁻¹⁶ Ω m² along b, 17.6 at 18° from [101] and 24.6 at 3° from [10−1], with a harmonic mean of 17.0."]}, "run_times": {"this_property": ["r²SCAN single point with band energies, 8 runs (7 atoms, 288 k-points): from 7 s (bands at 128 k-points) to 19 s (bands at 1,240 k-points) on 16 vCPUs (AMD EPYC), summing to 1.8 min.", "BoltzTraP2, band interpolation and Boltzmann transport, 4 runs (7 atoms): from 6 s (4 bands, 128 irreducible k-points) to 29 s (6 bands, 2,480 irreducible k-points) on 4 vCPUs (AMD EPYC), summing to 51 s.", "Together these used 32 vCPU-minutes."]}}